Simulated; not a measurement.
{"formula": "Na2ZrSi2O7", "space_group": "P-1", "property": "electric field gradients and quadrupole couplings", "method": {"name": "r²SCAN", "program": "dft", "known_error": "In our tests on 74 crystals, 83 quadrupole couplings of various elements lay typically 10% from the measured ones, and within 25% four times in five, though small ones can be far off."}, "notes": ["The gradients are for atoms at rest. Vzz is the tensor's principal value of largest size. A coupling is the size of eQVzz/h, for the isotope's tabulated quadrupole moment Q (Stone, IAEA, INDC(NDS)-0833, 2021). A site's number counts its element's sites in the structure's order.", "The remaining notes are on the crystal's structure and ground state.", "The gap in r²SCAN is typically 20 to 30% too narrow, by our tests."], "caution": "Some of these results are doubtful; see the notes after them.", "values": {"sites": {"Na1": {"Vzz_1e21_V_per_m2": 1.17, "asymmetry": 0.7, "Vzz_axis": "at 89° to its shortest bond (to O)", "isotope": "23Na", "quadrupole_coupling_size_MHz": 2.95, "highest_NQR_line_MHz": 1.59}, "Na2": {"Vzz_1e21_V_per_m2": -0.75, "asymmetry": 0.91, "Vzz_axis": "along b (towards a neighbouring O)", "isotope": "23Na", "quadrupole_coupling_size_MHz": 1.88, "highest_NQR_line_MHz": 1.06}, "Zr": {"Vzz_1e21_V_per_m2": 4.1, "asymmetry": 0.98, "isotope": "91Zr", "quadrupole_coupling_size_MHz": 17.5, "highest_NQR_line_MHz": 4.63}, "Si1": {"Vzz_1e21_V_per_m2": 2.75, "asymmetry": 0.51}, "Si2": {"Vzz_1e21_V_per_m2": 3.1, "asymmetry": 0.53}, "O1": {"Vzz_1e21_V_per_m2": 4.97, "asymmetry": 0.2, "isotope": "17O", "quadrupole_coupling_size_MHz": 3.08, "highest_NQR_line_MHz": 0.917}, "O2": {"Vzz_1e21_V_per_m2": 4.71, "asymmetry": 0.43, "isotope": "17O", "quadrupole_coupling_size_MHz": 2.91, "highest_NQR_line_MHz": 0.845}, "O3": {"Vzz_1e21_V_per_m2": 6.6, "asymmetry": 0.57, "isotope": "17O", "quadrupole_coupling_size_MHz": 4.09, "highest_NQR_line_MHz": 1.16}, "O4": {"Vzz_1e21_V_per_m2": 4.56, "asymmetry": 0.21, "isotope": "17O", "quadrupole_coupling_size_MHz": 2.82, "highest_NQR_line_MHz": 0.839}, "O5": {"Vzz_1e21_V_per_m2": 4.72, "asymmetry": 0.13, "isotope": "17O", "quadrupole_coupling_size_MHz": 2.92, "highest_NQR_line_MHz": 0.873}, "O6": {"Vzz_1e21_V_per_m2": 5.17, "asymmetry": 0.24, "isotope": "17O", "quadrupole_coupling_size_MHz": 3.2, "highest_NQR_line_MHz": 0.95}, "O7": {"Vzz_1e21_V_per_m2": 4.81, "asymmetry": 0.27, "isotope": "17O", "quadrupole_coupling_size_MHz": 2.98, "highest_NQR_line_MHz": 0.881}}}, "structure": {"cell": {"a": 5.436, "b": 6.579, "c": 8.836, "alpha": 71.28, "beta": 87.13, "gamma": 85.51}, "sites": [["Na", "2i", 0.2426, 0.382, 0.1009], ["Na", "2i", 0.2624, 0.153, 0.5052], ["Zr", "2i", 0.2824, 0.791, 0.2714], ["Si", "2i", 0.1806, 0.5618, 0.664], ["Si", "2i", 0.2737, 0.8509, 0.8542], ["O", "2i", 0.0327, 0.0083, 0.7943], ["O", "2i", 0.1036, 0.5042, 0.3235], ["O", "2i", 0.215, 0.6156, 0.8339], ["O", "2i", 0.2084, 0.7801, 0.5137], ["O", "2i", 0.3358, 0.7812, 0.0412], ["O", "2i", 0.3817, 0.3719, 0.6607], ["O", "2i", 0.4781, 0.0691, 0.2521]], "relaxed_in": "r²SCAN", "starting_structure": "a measured one from the Crystallography Open Database"}, "ground_state": {"method": "r²SCAN", "program": "dft", "energy_above_hull_meV_per_atom": 0, "magnetic_order": "none"}, "notes_on_the_results": {"notes": ["Where the asymmetry is near 1, Vzz's sign and axis say little."]}, "run_times": {"this_property": ["r²SCAN single point with electric field gradients (24 atoms, 144 k-points): 12 s on 16 vCPUs (AMD EPYC)."]}}